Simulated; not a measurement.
{"formula": "Mg2ScO2(BO3)", "space_group": "Pbam", "property": "dielectric response", "method": {"name": "r²SCAN perturbation theory, at 0 K", "program": "dft", "known_error": "In our tests against measurements, in r²SCAN, electronic permittivities under 5, in transition metals' compounds, were typically 10% off (4 crystals), and static ones under 20 were 4% off (85, mostly measured at room temperature)."}, "notes": ["The indices and the reflectance, at normal incidence, hold well below the gap and above the vibrations, and the polarisability is by Clausius and Mossotti's relation. A single permittivity is a mean over directions, and the single index and the reflectance follow from the mean electronic permittivity. The principal indices are listed lowest first, and the birefringence is their spread.", "Tensors have x along a and y in the plane of a and b, and a Born tensor is that of the atom at its site's listed position, with a row for each direction of the field. An element's sites are numbered in the structure's order.", "The listed frequencies are harmonic, at Γ and transverse, with each degenerate set given once. Stability away from Γ wasn't calculated.", "The remaining notes are on the crystal's structure and ground state.", "The gap in r²SCAN is typically 20 to 30% too narrow, by our tests."], "values": {"static_permittivity": 10.7, "electronic_permittivity": 3.24, "ionic_permittivity": 7.45, "refractive_index": 1.8, "principal_refractive_indices": [1.785, 1.787, 1.827], "birefringence": 0.042, "reflectance_below_the_gap": 0.082, "electronic_polarisability_Å3_per_formula_unit": 9.19, "static_permittivity_tensor": [[9.73, 0, 0], [0, 9.21, 0], [0, 0, 13.1]], "electronic_permittivity_tensor": [[3.19, 0, 0], [0, 3.19, 0], [0, 0, 3.34]], "born_charges_e": [{"site": "Mg1", "mean": 2.1, "tensor": [[2.42, 0.33, 0], [-0.06, 1.88, 0], [0, 0, 2.01]]}, {"site": "Mg2", "mean": 2.18, "tensor": [[2.31, 0.13, 0], [0.1, 2.16, 0], [0, 0, 2.07]]}, {"site": "Mg3", "mean": 2.12, "tensor": [[2.37, -0.18, 0], [0, 1.98, 0], [0, 0, 2.02]]}, {"site": "Sc", "mean": 3.61, "tensor": [[3.04, 0.1, 0], [0.32, 3.32, 0], [0, 0, 4.48]]}, {"site": "B", "mean": 2.13, "tensor": [[2.54, -0.03, 0], [-0.11, 3.09, 0], [0, 0, 0.78]]}, {"site": "O1", "mean": -2.21, "tensor": [[-2.12, 0.14, 0], [0.14, -1.71, 0], [0, 0, -2.8]]}, {"site": "O2", "mean": -2.19, "tensor": [[-2.19, -0.23, 0], [-0.22, -1.69, 0], [0, 0, -2.7]]}, {"site": "O3", "mean": -1.8, "tensor": [[-2.48, 0.01, 0], [-0.05, -1.63, 0], [0, 0, -1.3]]}, {"site": "O4", "mean": -1.91, "tensor": [[-1.8, -0.25, 0], [-0.24, -2.66, 0], [0, 0, -1.26]]}, {"site": "O5", "mean": -1.9, "tensor": [[-1.72, 0.21, 0], [0.35, -2.72, 0], [0, 0, -1.26]]}], "infrared_active_frequencies_cm-1": [140, 157, 162, 163, 186, 208, 219, 222, 246, 248, 260, 280, 281, 284, 301, 310, 330, 342, 346, 361, 390, 398, 407, 421, 428, 440, 446, 450, 462, 496, 500, 533, 548, 566, 609, 620, 630, 666, 675, 708, 714, 942, 948, 1234, 1240, 1292, 1316], "permittivity_that_each_adds": [0.18, 0.01, 0.03, 0.19, 0.03, 0.24, 0.01, 0.08, 0.1, 0.35, 0.07, 0.92, 0.13, 0.4, 0.09, 0.01, 0.49, 0.37, 0.0, 0.02, 0.01, 1.08, 0.88, 0.08, 0.0, 0.09, 0.0, 0.63, 0.23, 0.09, 0.18, 0.01, 0.06, 0.0, 0.0, 0.0, 0.02, 0.01, 0.0, 0.0, 0.08, 0.0, 0.0, 0.17, 0.09, 0.0, 0.02], "other_optical_frequencies_cm-1": [94, 106, 141, 147, 160, 173, 179, 187, 202, 205, 219, 223, 231, 237, 240, 240, 251, 258, 266, 268, 281, 285, 286, 287, 299, 319, 327, 366, 369, 374, 396, 401, 406, 410, 427, 446, 458, 460, 464, 515, 545, 557, 597, 601, 625, 637, 641, 671, 673, 714, 714, 714, 942, 943, 1228, 1293, 1317, 1328], "highest_polar_longitudinal_frequency_cm-1": 1352}, "structure": {"cell": {"a": 9.385, "b": 12.423, "c": 3.089}, "sites": [["Mg", "2a", 0, 0, 0], ["Mg", "2d", 0, 0.5, 0.5], ["Mg", "4g", 0.0048, 0.283, 0], ["Sc", "4h", 0.2379, 0.1184, 0.5], ["B", "4h", 0.2215, 0.8603, 0.5], ["O", "4g", 0.1026, 0.1431, 0], ["O", "4g", 0.1125, 0.5772, 0], ["O", "4h", 0.1312, 0.356, 0.5], ["O", "4h", 0.1437, 0.7651, 0.5], ["O", "4h", 0.148, 0.957, 0.5]], "relaxed_in": "r²SCAN", "starting_structure": "a guess, made by putting other elements into another crystal's structure, and relaxing or resizing it with learned potentials"}, "ground_state": {"method": "r²SCAN", "program": "dft", "energy_above_hull_meV_per_atom": 1, "magnetic_order": "none"}, "notes_on_the_results": {"notes": ["Of the 7.45 that the ions add to the mean permittivity, 1.08 comes from the vibration at 398 cm⁻¹ (kinetic energy 80% O and 14% Mg), 0.92 from that at 280 cm⁻¹ (47% O and 45% Mg) and 0.88 from that at 407 cm⁻¹ (63% O, 22% Sc and 13% Mg). The lowest vibration that adds 0.1 or more is at 140 cm⁻¹ (36% Sc, 35% Mg and 28% O), and adds 0.18. The polar vibrations' mean frequency, weighted by what each adds and taken over inverse squares, is 304 cm⁻¹.", "The lowest optical vibration's kinetic energy is 39% O, 35% Sc and 25% Mg, and the highest one's 71% B and 29% O.", "The structure's symmetry forbids piezoelectricity."]}, "run_times": {"this_property": ["r²SCAN DFPT Γ-point phonons, permittivity and Born charges with their ground state (36 atoms, 24 k-points, further k-points of its own for the field's response): 2.6 min on 16 vCPUs (Intel Xeon)."]}}